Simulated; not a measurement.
{"formula": "AgICl", "space_group": "C2/m", "property": "Bader charges", "method": {"name": "r²SCAN+rVV10, with Bader's analysis of the density", "program": "our DFT code", "known_error": "In our tests on over 100 crystals, our DFT code's and VASP's mean charges of an element differed by 0.01 e in the median, and by about 0.3 e at most, in perchlorates, where our DFT code's match a calculation with all the electrons."}, "notes": ["A Bader charge is not an oxidation state: in a salt it's usually smaller, and in an alloy it also counts how the atoms share the space.", "Our own script averages the atoms' charges, and gives any maximum of the density on a bond between two like atoms of a non-metal or metalloid to those atoms.", "Electrons between the atoms, as in an electride, count as an atom's unless the density has a maximum there.", "The values leave out spin–orbit coupling."], "caution": "The crystal's structure or ground state is in some doubt; see the notes after the results.", "values": {"mean_charges_e": {"Ag": 0.58, "I": -0.04, "Cl": -0.54}, "mean_basin_volumes_Å3": {"Ag": 18.6, "I": 37.6, "Cl": 28.6}}, "structure": {"cell": {"a": 12.07, "b": 3.919, "c": 7.197, "beta": 89.81}, "sites": [["Ag", "4i", 0.2458, 0, 0.2703], ["I", "4i", 0.3959, 0, 0.874], ["Cl", "4i", 0.1377, 0, 0.6283]], "relaxed_in": "r²SCAN+rVV10", "starting_structure": "a calculated one from the Alexandria database"}, "ground_state": {"method": "r²SCAN+rVV10", "program": "our DFT code", "energy_above_hull_meV_per_atom": 55, "magnetic_order": "none"}, "notes_on_the_results": {"notes": ["The remaining notes are on the crystal's structure and ground state.", "The crystal's strongest bonds, judged by their lengths, formed layers before its relaxation, and now form a three-dimensional network.", "The ground state's bands, in r²SCAN+rVV10, touch or overlap only slightly, and that functional can close a real gap.", "Spin–orbit coupling takes the ground state's density of states at the Fermi level from 0.16 to 0.21 per eV per atom."]}, "run_times": {"this_property": ["Our DFT code, r²SCAN+rVV10 single point with Bader charges (6 atoms, 540 k-points): 11 s on 16 vCPUs (Intel Xeon)."]}}